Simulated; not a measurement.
{"formula": "La5Sn2Ge2", "space_group": "Cmce", "property": "relaxed structure and formation energy", "method": {"name": "r²SCAN", "program": "dft", "known_error": "On alloys and other crystals with few anions or none in our tests, it missed measured formation enthalpies by 0.05 eV per atom and volumes by 1.5% on average. Its competing phases and elements may have used any of our builds. Put on one zero, their energies agreed within 0.13 meV per atom in nine of ten, but about one magnetic run in fifty ended in another state."}, "notes": ["A learned potential took the relaxation's first steps, and DFT finished it. No distortion of lower symmetry was looked for, except any that an order of spins or orbitals brings, so the crystal may be unstable against one.", "The values with spin–orbit coupling rest on a further run, with no atom moved and the spins started along c. All the others leave it out.", "The hull is built from a list of measured and predicted phases of these elements, in the same method. Most of those were relaxed by a learned potential and then loosely by DFT, which in a few left the potential's cell as it was.", "The states at the Fermi level are averaged over about 0.1 eV.", "A label such as La1 counts that element's sites, in the structure's order.", "The formation energy is relative to double hcp La, grey Sn and diamond Ge.", "Our list of phases has no other structure of this formula, so none was compared.", "r²SCAN puts grey tin, the reference for Sn, about 0.1 eV per atom too far below white tin, the metal (against the real difference in Mehl et al., arXiv:2010.07168). So a metal's formation energy can be about 0.1 eV too high for each Sn atom, as our fit to measured intermetallics also finds, with a wide scatter. That changes its energy above the hull only where elemental Sn is a competing phase.", "r²SCAN can give a metal moments that are too large, or that the real one lacks, and can choose the wrong order."], "caution": "Some of these results are doubtful; see the notes after them.", "values": {"formation_energy_eV_per_atom": -0.91, "energy_above_hull_meV_per_atom": 40, "cohesive_energy_eV_per_atom": 4.68, "band_gap_eV": 0.0, "states_at_fermi_level_per_eV_per_atom": 0.34, "unenhanced_sommerfeld_coefficient_mJ_per_K2_per_mol_of_atoms": 0.8, "density_g_per_cm3": 6.32, "volume_Å3_per_atom": 31.45, "magnetic_order": "ferromagnetic", "kind_of_order_is_decided_in_this_method": false, "net_moment_μB_per_formula_unit": 0.93, "formation_energy_with_spin_orbit_eV_per_atom": -0.914, "band_gap_with_spin_orbit_eV": 0.0, "states_at_fermi_level_with_spin_orbit_per_eV_per_atom": 0.35, "dimensions_of_bonding": 3, "is_polar": false, "nearest_neighbours_Å": {"Ge–Ge": 2.77, "La–Ge": 3.28, "La–Sn": 3.3}, "neighbours": {"La1": "2 Sn at 3.34 Å, 4 Ge at 3.36 Å and 8 La (4 at 3.75 and 4 at 3.79 Å)", "La2": "3 Ge (2 at 3.28 and 1 at 3.29 Å), 3 Sn (2 at 3.30 and 1 at 3.33 Å) and 3 La (1 at 3.75, 1 at 3.79 and 1 at 3.98 Å)", "Sn": "7 La (4 at 3.30, 2 at 3.33 and 1 at 3.34 Å)", "Ge": "1 Ge at 2.77 Å and 8 La (4 at 3.28, 2 at 3.29 and 2 at 3.36 Å)"}, "lowest_mixture_of_other_formulas": [{"formula": "La4Ge3", "space_group": "I-43d", "share_of_atoms": 0.518, "formation_energy_eV_per_atom": -0.974, "structure_is_by_analogy": true}, {"formula": "La5Sn4", "space_group": "Pnma", "share_of_atoms": 0.333, "formation_energy_eV_per_atom": -0.928, "structure_is_from": "the Materials Project"}, {"formula": "LaSn", "space_group": "Cmcm", "share_of_atoms": 0.148, "formation_energy_eV_per_atom": -0.919, "structure_is_from": "the Materials Project"}], "energy_above_that_mixture_meV_per_atom": 40}, "structure": {"cell": {"a": 16.12, "b": 8.364, "c": 8.398}, "sites": [["La", "4a", 0, 0, 0], ["La", "16g", 0.1334, 0.1754, 0.3273], ["Sn", "8d", 0.207, 0, 0], ["Ge", "8f", 0, 0.1164, 0.6171]], "relaxed_in": "r²SCAN", "before_relaxation": {"source": "a calculated one from the Alexandria database", "space_group": "Cmce", "cell": {"a": 16.129, "b": 8.336, "c": 8.364}, "sites": [["La", "4a", 0, 0, 0], ["La", "16g", 0.1325, 0.1779, 0.325], ["Sn", "8d", 0.2096, 0, 0], ["Ge", "8f", 0, 0.118, 0.6196]]}}, "notes_on_the_results": {"notes": ["The magnetic order is undecided, since the lowest states are too close to rank with confidence."]}, "run_times": {"relaxation_and_ground_state": ["The learned potential PET-MAD, first guess at the structure, which DFT may not use (18 atoms): 15 s on 4 vCPUs (Intel Xeon).", "r²SCAN single point, 2 runs (18 atoms): 57 s (72 k-points, light settings) and 62 s (16 k-points, spin-polarised) on 4 vCPUs (Intel Xeon).", "r²SCAN single point, 15 runs (spin-polarised): from 15 s (18 atoms, 72 k-points, light settings) to 3.8 min (72 atoms, 64 k-points, light settings) on 16 vCPUs, summing to 19 min.", "r²SCAN relaxation, 3 runs (spin-polarised, 5 steps): from 38 s (18 atoms, 90 k-points) to 8.3 min (72 atoms, 24 k-points) on 16 vCPUs, summing to 16 min.", "r²SCAN relaxation (72 atoms, 72 k-points, spin-polarised, 2 steps): 11 min on 32 vCPUs (Intel Xeon).", "r²SCAN single point with band energies (18 atoms, 288 k-points, bands at 83 k-points, spin-polarised): 4.3 min on 16 vCPUs (Intel Xeon).", "r²SCAN single point with density of states (18 atoms, 36 k-points, 288-point k-mesh for the density of states, spin-polarised): 48 s on 16 vCPUs (Intel Xeon).", "r²SCAN+SOC single point with density of states (18 atoms, 36 k-points, 288-point k-mesh for the density of states): 2.5 min on 16 vCPUs (AMD EPYC).", "Together these used 17 vCPU-hours."]}}